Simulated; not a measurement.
{"formula": "YTiP", "space_group": "P4/nmm", "property": "relaxed structure and formation energy", "method": {"name": "r²SCAN", "program": "dft", "known_error": "On compounds other than oxides and halides in our tests, it missed measured formation enthalpies by 0.06 eV per atom and volumes by 1.6% on average. Its competing phases and elements may have used any of our builds. Put on one zero, their energies agreed within 0.13 meV per atom in nine of ten, but about one magnetic run in fifty ended in another state."}, "notes": ["A learned potential took the relaxation's first steps, and DFT finished it. No distortion of lower symmetry was looked for, except any that an order of spins or orbitals brings, so the crystal may be unstable against one.", "The hull is built from a list of measured and predicted phases of these elements, in the same method. Most of those were relaxed by a learned potential and then loosely by DFT, which in a few left the potential's cell as it was.", "In our tests the cohesive energies of 22 transition metals missed by 0.4 eV per atom on average, and a compound carries its elements' errors in proportion.", "The states at the Fermi level are averaged over about 0.1 eV.", "The formation energy is relative to hcp Y (ferromagnetic in r²SCAN, unlike the real metal; the moments lower that metal by about 40 meV per Y atom), ω-Ti (lower in r²SCAN than its usual form) and black P (measured enthalpies usually start from red P or else from white P, which lies higher).", "Our list of phases has no other structure of this formula, so none was compared.", "r²SCAN can give a metal moments that are too large, or that the real one lacks, and can choose the wrong order."], "structure": {"origin_choice": 2, "cell": {"a": 3.87, "c": 7.587}, "sites": [["Y", "2c", 0.25, 0.25, 0.3528], ["Ti", "2a", 0.75, 0.25, 0], ["P", "2c", 0.25, 0.25, 0.768]], "relaxed_in": "r²SCAN", "before_relaxation": {"source": "a calculated one from the Open Quantum Materials Database", "space_group": "P4/nmm", "origin_choice": 2, "cell": {"a": 3.89, "c": 7.46}, "sites": [["Y", "2c", 0.25, 0.25, 0.3526], ["Ti", "2a", 0.75, 0.25, 0], ["P", "2c", 0.25, 0.25, 0.7633]]}}, "values": {"formation_energy_eV_per_atom": -1.23, "energy_above_hull_meV_per_atom": 20, "cohesive_energy_eV_per_atom": 5.29, "band_gap_eV": 0.0, "states_at_fermi_level_per_eV_per_atom": 0.52, "unenhanced_sommerfeld_coefficient_mJ_per_K2_per_mol_of_atoms": 1.24, "density_g_per_cm3": 4.9, "volume_Å3_per_atom": 18.94, "magnetic_order": "ferromagnetic", "kind_of_order_is_decided_in_this_method": true, "net_moment_μB_per_formula_unit": 0.54, "dimensions_of_bonding": 3, "is_polar": false, "nearest_neighbours_Å": {"Ti–P": 2.62, "Y–P": 2.89}, "neighbours": {"Y": "5 P (4 at 2.89 and 1 at 3.15 Å), 4 Ti at 3.30 Å and 4 Y at 3.53 Å", "Ti": "4 P at 2.62 Å, 4 Ti at 2.74 Å and 4 Y at 3.30 Å [TiP₄ tetrahedron, angles 95 to 117°]", "P": "4 Ti at 2.62 Å and 5 Y (4 at 2.89 and 1 at 3.15 Å)"}, "lowest_mixture_of_other_formulas": [{"formula": "Y6P5", "space_group": "C2/m", "share_of_atoms": 0.611, "formation_energy_eV_per_atom": -1.709, "structure_is_from": "Alexandria"}, {"formula": "Ti3P", "space_group": "P4_2/n", "share_of_atoms": 0.222, "formation_energy_eV_per_atom": -0.927, "structure_is_from": "the Materials Project"}, {"formula": "Ti", "share_of_atoms": 0.167}], "energy_above_that_mixture_meV_per_atom": 20}, "notes_on_the_results": {"notes": ["Through its 5 P, Y shares edges with 8 Y and 4 Ti, and corners with 4 Y (Y–P–Y 143°) and 12 Ti. Through its 4 P, Ti shares edges with 4 Y and 4 Ti, and corners with 12 Y and 4 Ti (Ti–P–Ti 95°).", "The relaxed crystal is itself among the listed phases, one from OQMD."]}, "run_times": {"relaxation_and_ground_state": ["The learned potential PET-MAD, first guess at the structure, which DFT may not use (6 atoms): 11 s on 4 vCPUs (AMD EPYC).", "r²SCAN single point, 9 runs: from 6 s (6 atoms, 72 k-points, spin-polarised) to 24 s (12 atoms, 196 k-points, spin-polarised, light settings) on 4 vCPUs, summing to 2.1 min.", "r²SCAN single point, 4 runs (spin-polarised): from 17 s (12 atoms, 192 k-points, light settings) to 26 s (12 atoms, 392 k-points) on 16 vCPUs (AMD EPYC), summing to 87 s.", "r²SCAN relaxation, 2 runs (spin-polarised): 14 s (6 atoms, 384 k-points, 6 steps) and 62 s (12 atoms, 392 k-points, 5 steps) on 4 vCPUs.", "r²SCAN relaxation (6 atoms, 810 k-points, spin-polarised, 3 steps): 21 s on 16 vCPUs (Intel Xeon).", "r²SCAN single point with band energies (6 atoms, 784 k-points, bands at 175 k-points, spin-polarised): 58 s on 4 vCPUs (Intel Xeon Platinum 8488C).", "Together these used 47 vCPU-minutes."]}}